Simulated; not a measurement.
{"formula": "La6Sb4O12Se3", "space_group": "Fd-3m", "property": "relaxed structure and formation energy", "method": {"name": "r²SCAN", "program": "dft", "known_error": "On oxides and halides in our tests, it missed measured formation enthalpies by 0.07 eV per atom and volumes by 1% on average. Its competing phases and elements may have used any of our builds. Put on one zero, their energies agreed within 0.13 meV per atom in nine of ten, but about one magnetic run in fifty ended in another state."}, "notes": ["A learned potential took the relaxation's first steps, and DFT finished it. No distortion of lower symmetry was looked for, except any that an order of spins or orbitals brings, so the crystal may be unstable against one.", "The values with spin–orbit coupling rest on a further run, with no atom moved. All the others leave it out.", "The hull is built from a list of measured and predicted phases of these elements, in the same method. Most of those were relaxed by a learned potential and then loosely by DFT, which in a few left the potential's cell as it was.", "A label such as Se1 counts that element's sites, in the structure's order.", "The formation energy is relative to double hcp La, rhombohedral Sb, O₂ molecules and trigonal Se.", "Our list of phases has no other structure of this formula, so none was compared.", "The gap in r²SCAN is typically 20 to 30% too narrow, by our tests."], "structure": {"origin_choice": 2, "cell": {"a": 15.487}, "sites": [["La", "48f", 0.3247, 0.125, 0.125], ["Sb", "32e", 0.2856, 0.2856, 0.2856], ["O", "96g", 0.0317, 0.0317, 0.8444], ["Se", "8a", 0.125, 0.125, 0.125], ["Se", "16d", 0.5, 0.5, 0.5]], "relaxed_in": "r²SCAN", "before_relaxation": {"source": "a guess, made by putting other elements into another crystal's structure, and relaxing or resizing it with learned potentials", "space_group": "Fd-3m", "origin_choice": 2, "cell": {"a": 15.454}, "sites": [["La", "48f", 0.3254, 0.125, 0.125], ["Sb", "32e", 0.2853, 0.2853, 0.2853], ["O", "96g", 0.0309, 0.0309, 0.845], ["Se", "8a", 0.125, 0.125, 0.125], ["Se", "16d", 0.5, 0.5, 0.5]]}}, "values": {"formation_energy_eV_per_atom": -2.7, "energy_above_hull_meV_per_atom": 0, "cohesive_energy_eV_per_atom": 5.72, "band_gap_eV": 1.41, "gap_is_direct": true, "least_direct_gap_eV": 1.41, "density_g_per_cm3": 6.26, "volume_Å3_per_atom": 18.57, "magnetic_order": "none", "formation_energy_with_spin_orbit_eV_per_atom": -2.695, "band_gap_with_spin_orbit_eV": 1.37, "least_direct_gap_with_spin_orbit_eV": 1.37, "dimensions_of_bonding": 3, "is_polar": false, "nearest_neighbours_Å": {"Sb–O": 2.02, "La–O": 2.4, "La–Se": 3.09, "Sb–Se": 3.41}, "neighbours": {"La": "6 O (2 at 2.40 and 4 at 2.56 Å), 3 Se (1 at 3.09 and 2 at 3.86 Å) and 4 Sb (2 at 3.57 and 2 at 3.81 Å)", "Sb": "3 O at 2.02 Å and 3 Se at 3.41 Å [SbO₃ trigonal pyramid]", "O": "1 Sb at 2.02 Å and 3 La (1 at 2.40 and 2 at 2.56 Å)", "Se1": "6 La at 3.09 Å", "Se2": "6 Sb at 3.41 Å and 6 La at 3.86 Å"}, "shortest_distances_of_other_pairs_Å": {"Sb–Sb": 3.91}, "lowest_mixture_of_other_formulas": [{"formula": "La3Sb5O12", "space_group": "I-43m", "share_of_atoms": 0.533, "formation_energy_eV_per_atom": -2.367, "structure_is_from": "the Materials Project"}, {"formula": "La2O2Se", "space_group": "P-3m1", "share_of_atoms": 0.333, "formation_energy_eV_per_atom": -3.395, "structure_is_from": "the Materials Project"}, {"formula": "LaSbOSe2", "space_group": "P4/nmm", "share_of_atoms": 0.133, "formation_energy_eV_per_atom": -1.855, "structure_is_from": "Alexandria"}], "energy_above_that_mixture_meV_per_atom": -58}, "notes_on_the_results": {"notes": ["Through its 6 O and 3 Se, La shares faces with 4 La and 4 Sb, edges with 4 La, and corners with 7 La and 6 Sb. Through its 3 O and 3 Se, Sb shares faces with 6 La, edges with 3 Sb, and corners with 9 La and 9 Sb (Sb–Se–Sb 110 to 180°).", "The relaxed crystal is itself among the listed phases, one built by analogy with a form of La₆Sb₄O₁₂S₃.", "No moments survive from a start with parallel spins.", "The band gap is direct, at Γ."]}, "run_times": {"relaxation_and_ground_state": ["The learned potential PET-MAD, first guess at the structure, which DFT may not use (50 atoms): 18 s on 4 vCPUs (Intel Xeon).", "r²SCAN single point (50 atoms, 16 k-points, spin-polarised): 12 s on 16 vCPUs (AMD EPYC).", "r²SCAN single point (50 atoms, 2×2×2 k-mesh): 18 s on 4 vCPUs (AMD EPYC).", "r²SCAN relaxation, 2 runs (50 atoms): 17 s (16 k-points, 6 steps) and 20 s (4×4×4 k-mesh, 2 steps) on 16 vCPUs (AMD EPYC).", "r²SCAN single point with band energies (50 atoms, 16 k-points, bands at 8 k-points): 14 s on 16 vCPUs (AMD EPYC).", "r²SCAN single point with band energies (50 atoms, 16 k-points, bands at 2 k-points): 19 s on 4 vCPUs (AMD EPYC).", "r²SCAN+SOC single point with band energies (50 atoms, 2×2×2 k-mesh, bands at 5 k-points): 48 s on 16 vCPUs (AMD EPYC).", "Together these used 33 vCPU-minutes."]}}